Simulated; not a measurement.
{"formula": "K2CO3", "space_group": "C2/c", "property": "point defect", "of": {"defect": "interstitial H"}, "method": {"name": "HSE06 supercell at one k-point, with the atoms held where r²SCAN left them after a search in PBEsol, and corrected for its size", "program": "VASP 6.6.1, with our DFT code for the band gap and the permittivities, and pydefect 0.10.1 for the correction", "known_error": "Hydrogen's levels were 0.09 eV from measured ones on average in eight semiconductors, though in wide gaps it came out deep where a shallow state is also seen."}, "notes": ["Charges from +1 to −1 were calculated, in a supercell of 60 atoms whose images lie 9.5 Å apart. There, at one mean-value k-point, away from Γ, VASP relaxed eleven defect structures with PBEsol, and then, with r²SCAN, the best at each charge that the defect held. A relaxation stops, often at its first step in the second functional, once it is predicted to gain under 4 meV more in the first or 8 meV in the second, and that gain is counted. One that runs out of steps may have up to 50 meV left. The size correction (after Kumagai and Oba) uses a static permittivity of 5.9 to 7.9 by axis.", "Only its likeliest places were calculated, so a lower one may have been missed. Only the nearest neighbours are listed, so longer bonds may be left out.", "The remaining notes are on the crystal's structure and ground state.", "The gap in r²SCAN is typically 20 to 30% too narrow, by our tests."], "caution": "Some of these results are doubtful; see the notes after them.", "values": {"host_band_gap_eV": 5.79, "stable_charges": [1, -1], "transition_levels": [{"charges": "+1/-1", "above_valence_band_eV": 3.57, "below_conduction_band_eV": 2.22}]}, "structure": {"cell": {"a": 5.592, "b": 10.033, "c": 6.752, "beta": 100.83}, "sites": [["K", "4a", 0, 0, 0], ["K", "4e", 0, 0.3344, 0.25], ["C", "4e", 0, 0.6681, 0.25], ["O", "4e", 0, 0.7969, 0.25], ["O", "8f", 0.1719, 0.3959, 0.6872]], "relaxed_in": "r²SCAN", "starting_structure": "a calculated one from the Materials Project"}, "ground_state": {"method": "r²SCAN", "program": "our DFT code", "energy_above_hull_meV_per_atom": 0, "magnetic_order": "none"}, "notes_on_the_results": {"notes": ["VASP then ran HSE06 on three of the defect's structures and on the perfect cell, with the atoms held. Those are the states that were stable in r²SCAN or might become so, and the hybrid hasn't tested any other charge. The valence-band top is the perfect cell's highest level, moved by r²SCAN's step from its k-point to the true top, and the gap of 5.8 eV is HSE06's by our DFT code.", "As the Fermi level rises through the gap, the defect's charge goes from +1 to −1. (+1/−1) lies 3.57 eV above the valence-band top and 2.22 eV below the conduction-band bottom. It takes more than one electron at once (negative U), and there the charge 0 lies 1.76 eV higher.", "Counting from the valence-band top, the study from r²SCAN's energies, in the same gap, has (+1/−1) at 3.43 eV.", "At a charge of +1, it has 2 O at 1.18 to 1.26 Å. At a charge of −1, it has 1 C at 1.18 Å.", "HSE06 often makes so wide a gap too narrow, by a few tenths of an eV or, in the widest, by over 2 eV, so levels may lie further from one edge or both than is given, and one just inside the true gap may be missed.", "Another form of this crystal is 2 meV per atom lower, so this one may be unstable to a distortion that this supercell can't hold."]}, "run_times": {"this_property": ["Our DFT code, r²SCAN single point (12 atoms, 48 k-points): 5 s on 4 vCPUs (AMD EPYC).", "Our DFT code, HSE06 single point with band energies (12 atoms, 30 k-points, bands at 1 k-point): 27 s on 16 vCPUs (AMD EPYC).", "Our DFT code, r²SCAN single point with band energies (12 atoms, 108 k-points, bands at 4 k-points): 6 s on 4 vCPUs (AMD EPYC).", "Our DFT code, r²SCAN DFPT Γ-point phonons, permittivity and Born charges with their ground state (12 atoms, 48 k-points, further k-points of its own for the field's response): 20 s on 16 vCPUs (AMD EPYC).", "pydefect, finite-size charge corrections, 15 runs: 2 to 3 s each on 4 vCPUs (AMD EPYC), summing to 38 s.", "Its runs, timed or not, include those on the perfect crystal, and the semilocal search for the defect's structures."]}}